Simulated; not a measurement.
{"fragment": "SiI", "formula": "SiI", "face": "CoSi₂(110)", "about": "Part of a network of reactions for the thermal atomic layer deposition of CoSi2 on itself. The slab was cut from the crystal at rev-vdW-DF2's lattice (a = 5.349 Å), and is 7.6 Å thick, with its lowest 60% of atoms held and Co and Si outermost. In rev-vdW-DF2 its surface energy is 16% above that of the lowest face that was tried, (111), at chemical potentials midway between those of the film's equilibria with its two neighbouring solids. In rev-vdW-DF2's tests of this slab with Cl, CO and an adatom, a finer k-mesh than the energies' moved an energy of adsorption by up to 0.03 eV (1.8%), a wider cell (where the site was the same) by 0.02 eV (1.3%), and more held layers by 0.03 eV (1.8%), where the percentages are of those energies' mean size.", "method": "Plane-wave PAW DFT. rev-vdW-DF2 made the structures and vibrations, from starts that learned potentials proposed, and r²SCAN+rVV10, optB88-vdW and RPBE are single points on those structures. optB88-vdW is close kin to rev-vdW-DF2, so their agreement shows little, and RPBE has no dispersion, so it binds large fragments too weakly. A star marks what is adsorbed. Each fragment is alone in its cell on a clean face, where a film that grows is crowded and rough. Energies are electronic, with no zero-point energy unless they say so. The slab is Co30Si60, with its lowest 54 atoms held, in a cell of 1.21 nm² by 25 Å, with a dipole correction. Its k-mesh is 2×2 shifted for structures and 3×3 shifted for energies, which are extrapolated from a Gaussian smearing of 0.2 eV. Each energy had a search for lower electronic states. rev-vdW-DF2's also tested for a magnet, and the other methods have spin only where it found one. Free molecules and solids were relaxed in rev-vdW-DF2 too, in cells and meshes of their own, and each method has one cutoff for them and the slab. Atoms count as bonded within 1.22 times the sum of their covalent radii plus 0.1 Å, and hollows of different stacking aren't told apart. Wavenumbers are with the slab held still, so by the reduced mass the stretch of a bond to one of its atoms is too low, by up to about half where that atom is much the lighter.", "search": "The learned potential PET-MAD relaxed 40 starts, which were made by docking it at random sites. It then tried 16 changes to the lowest. Another learned potential relaxed 48 more starts. DFT relaxed 5 of the proposed structures.", "known_errors": ["Against 9 binding energies of H, O and small molecules on Ru, Rh and Ir, derived from measurements, the mean absolute error was 0.33 eV (29% of the mean size) in rev-vdW-DF2, 0.49 (43%) in r²SCAN+rVV10, 0.33 (29%) in optB88-vdW and 0.29 (25%) in RPBE. In rev-vdW-DF2, all of them were too strong. RPBE's error is mostly that of NH₃ and two alkanes, which it binds too weakly or not at all. In rev-vdW-DF2, 7 differences between them of over 0.2 eV (0.61 on average) were 25% off, and 100% had the right sign. So rev-vdW-DF2 missed our pass mark (0.2 eV and 25%, with differences under 50% off and 85% right in sign). Trends between faces are barely tested. No measured case had a halogen, a precursor or a large ligand, or was on Mo or a compound.", "A random 75 early fragments were searched again, about three times as hard and from another seed. In rev-vdW-DF2 that found a state over 0.1 eV lower (3% of a mean formation energy) in 6 of them, by at most 0.8 eV. The larger ones among them had had about 50 to 65 starts on PET-MAD, where later ones have 112."], "first_starts_that_became_something_else_on_PET-MAD": {"I* + Si*": 17}, "formation_energy_eV": {"reaction": "SiH4(g) + HI(g) → SiI* + 2.5 H2(g)", "rev-vdW-DF2": -1.8, "r²SCAN+rVV10": -2.03, "optB88-vdW": -1.63, "RPBE": -1.4, "range": "0.63 eV, 37% of their mean size (0.40 eV without RPBE)", "signs": "agree"}, "in_rev-vdW-DF2": {"bonded": "Si to 2 Co and 4 Si", "bonds_to_the_slab_Å": {"Si1–Co(s)": [2.54, 2.54], "Si1–Si(s)": [2.6, 2.6, 2.61, 2.61]}, "own_bonds_Å": {"Si1–I2": 2.48}, "bader_charge_e": 0.02, "bader_charges_e": {"Si1": 0.47, "I2": -0.45}, "work_function_eV": {"clean": 5.09, "with_it": 5.11}, "d_band_centre_of_the_bonded_atoms_when_clean_eV": -1.17, "largest_move_of_a_slab_atom_Å": 0.36, "wavenumbers_cm-1": "27 29 90 185 206 377", "poses_and_their_eV_above_it_on_the_structures_mesh": [["Si to 2 Co and 4 Si", 0.0], ["Si to 1 Co and 2 Si; I to 1 Co", 0.29], ["Si to 2 Co and 2 Si", 0.45], ["Si to 1 Co and 1 Si; I to 1 Co and 1 Si", 0.55]], "structure_Å": "Si1 0.00 0.00 1.10; I2 0.00 0.00 3.58; Co(s) 2.19 0.77 0.06; Co(s) -2.19 -0.76 0.06; Si(s) -1.82 1.52 0.03; Si(s) -0.48 -2.33 0.02; Si(s) 0.49 2.33 0.02; Si(s) 1.82 -1.52 0.03"}, "run_times": ["a search for a fragment's poses with the learned potential PET-MAD (92 atoms): 287 s on 16 vCPUs (Intel Xeon).", "relaxations with a learned potential, and not DFT (92 atoms): 5 s on one shared H100.", "rev-vdW-DF2 relaxation of a slab, 6 runs (90 to 92 atoms): 25 to 239 s each on 16 vCPUs (AMD EPYC, Intel Xeon).", "rev-vdW-DF2 single point on a slab, with a search for lower electronic states, 3 runs (90 to 92 atoms): 59 to 470 s each on 16 vCPUs (AMD EPYC, Intel Xeon).", "r²SCAN+rVV10 single point on a slab, with a search for lower electronic states, 2 runs (90 to 92 atoms): 132 to 596 s each on 16 vCPUs (AMD EPYC, Intel Xeon).", "optB88-vdW single point on a slab, with a search for lower electronic states, 2 runs (90 to 92 atoms): 102 to 154 s each on 16 vCPUs (Intel Xeon).", "RPBE single point on a slab, with a search for lower electronic states, 2 runs (90 to 92 atoms): 38 to 40 s each on 16 vCPUs (AMD EPYC).", "rev-vdW-DF2 force constants of an adsorbate by finite differences in the DFT code (92 atoms): 137 s on 16 vCPUs (AMD EPYC)."]}